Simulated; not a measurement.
{"formula": "LiHoO2", "space_group": "P2_1/c", "property": "relaxed structure and formation energy", "method": {"name": "r²SCAN", "program": "our DFT code", "known_error": "On compounds of trivalent lanthanides with 4f in the core in our tests, it missed measured volumes by 1.5% and five formation enthalpies by 0.1 eV per atom on average. Its competing phases and elements may have used one too. Put on one zero, their energies agreed within 0.13 meV per atom in nine of ten, but about one magnetic run in fifty ended in another state."}, "notes": ["A learned potential took the relaxation's first steps, and DFT finished it. No distortion of lower symmetry was looked for, except any that an order of spins or orbitals brings, so the crystal may be unstable against one.", "The hull is built from a list of measured and predicted phases of these elements, in the same method. Most of those were relaxed by a learned potential and then loosely by DFT, which in a few left the potential's cell as it was.", "A label such as O1 counts that element's sites, in the structure's order.", "The formation energy is relative to bcc Li, hcp Ho (taken without spin, though weak 5d moments would lower that metal by about 20 meV per atom in r²SCAN with 4f frozen) and O₂ molecules.", "A real form can lie above another if it is made at high pressure or temperature. DFT can also misrank two forms, as r²SCAN puts rutile above anatase, and hcp Co above bcc.", "Ho is calculated as trivalent, with its 4f electrons held in the core, so their moment and levels are left out. Its PAW file is pslibrary's, regenerated with an added f projector that was set by agreement with VASP.", "Holding 4f in the core leaves false steps in formation energy from one lanthanide to the next. In our tests against measurement, and relative to La₂O₃, the sesquioxides in plain r²SCAN are bound too weakly by 0.4 eV for each Pr, 0.25 for Nd and 0.1 for Sm, and too strongly by up to 0.1 for Tb to Er and 0.2 for Tm. Gd's and Lu's, with 4f in the valence, are 0.15 and 0.2 too weak on that scale. The steps are smaller in alloys. The energy above the hull mostly cancels these steps. A frozen 4f shell overstates the lanthanides' contraction. In our r²SCAN tests against measured cells, insulators' volumes were typically 2% too large with Pr or Nd and 1 to 2% too small with Dy to Tm, against 0.5% too large with Y, La or Lu.", "The gap in r²SCAN is usually too narrow, but the 4f levels that are left out, above all Pr's and Tb's, can really lie inside a wide gap, and make the real one narrower still."], "values": {"formation_energy_eV_per_atom": -3.21, "energy_above_hull_meV_per_atom": 13, "band_gap_eV": 4.74, "gap_is_direct": true, "least_direct_gap_eV": 4.74, "density_g_per_cm3": 6.67, "volume_Å3_per_atom": 12.7, "magnetic_order_without_4f_moments": "none", "dimensions_of_bonding": 3, "is_polar": false, "nearest_neighbours_Å": {"Li–O": 1.89, "Ho–O": 2.19}, "neighbours": {"Li": "3 O (1 at 1.89, 1 at 1.97 and 1 at 1.99 Å) [LiO₃, with angles of 101, 104 and 153°]", "Ho": "6 O at 2.19 to 2.32 Å [HoO₆ octahedron, angles 80 to 105°]", "O1": "2 Li at 1.97 and 1.99 Å (159° apart) and 3 Ho (1 at 2.27 and 2 at 2.32 Å)", "O2": "1 Li at 1.89 Å and 3 Ho (1 at 2.19, 1 at 2.20 and 1 at 2.27 Å)"}, "shortest_distances_of_other_pairs_Å": {"Li–Ho": 2.9, "Li–Li": 3.32, "Ho–Ho": 3.41}, "lowest_mixture_of_other_formulas": [{"formula": "Ho2O3", "space_group": "Ia-3", "share_of_atoms": 0.625, "formation_energy_eV_per_atom": -3.946, "structure_is_from": "the Materials Project"}, {"formula": "Li2O", "space_group": "Fm-3m", "share_of_atoms": 0.375, "formation_energy_eV_per_atom": -1.982, "structure_is_from": "the Materials Project"}], "energy_above_that_mixture_meV_per_atom": 0}, "structure": {"cell": {"a": 6.144, "b": 6.086, "c": 6.236, "beta": 119.42}, "sites": [["Li", "4e", 0.2062, 0.157, 0.432], ["Ho", "4e", 0.2676, 0.6311, 0.5231], ["O", "4e", 0.0474, 0.6079, 0.7364], ["O", "4e", 0.4869, 0.1742, 0.1509]], "relaxed_in": "r²SCAN", "before_relaxation": {"source": "a calculated one from the Materials Project", "space_group": "P2_1/c", "cell": {"a": 6.133, "b": 6.094, "c": 6.217, "beta": 119.34}, "sites": [["Li", "4e", 0.2065, 0.1564, 0.4372], ["Ho", "4e", 0.2672, 0.6308, 0.5226], ["O", "4e", 0.046, 0.6083, 0.7371], ["O", "4e", 0.4879, 0.1729, 0.1533]]}}, "notes_on_the_results": {"notes": ["Through its 3 O, Li shares edges with 2 Ho, and corners with 2 Li (Li–O–Li 159°) and 5 Ho. Through its 6 O, Ho shares edges with 2 Li and 4 Ho, and corners with 5 Li and 4 Ho (Ho–O–Ho 144 to 163°).", "The crystal lies 13 meV per atom above another structure of this formula, one built by analogy with a form of LiDyO₂, in space group Pnma. That structure has a formation energy of −3.223 eV per atom and 12.1 Å³ per atom, and is listed with 16 atoms in its primitive cell. On its own mesh of k-points, that structure's gap is 5.4 eV in r²SCAN.", "The relaxed crystal is itself among the listed phases, one from the Materials Project, and the Materials Project or the COD lists a sample in its space group.", "No moments survive from a start with parallel spins.", "The band gap is direct, at Γ. The valence bands are as high at a point near k = (0.19, 0, −0.23), to within 0.01 eV. Here k is in the reciprocal axes of the conventional cell."]}, "run_times": {"relaxation_and_ground_state": ["The learned potential PET-OMat, first guess at the structure, which DFT may not use (16 atoms): 6 s on 4 vCPUs (AMD EPYC).", "Our DFT code, r²SCAN single point (16 atoms, 48 k-points, spin-polarised): 16 s on 4 vCPUs (AMD EPYC).", "Our DFT code, r²SCAN single point (16 atoms, 180 k-points): 9 s on 16 vCPUs (AMD EPYC).", "Our DFT code, r²SCAN relaxation (16 atoms, 48 k-points, 5 steps): 6 s on 16 vCPUs (AMD EPYC).", "Our DFT code, r²SCAN single point with band energies (16 atoms, 48 k-points, bands at 87 k-points): 6 s on 16 vCPUs (AMD EPYC).", "Our DFT code, r²SCAN single point with band energies (16 atoms, 48 k-points, bands at 37 k-points): 14 s on 4 vCPUs (AMD EPYC).", "Together these used 8.0 vCPU-minutes."]}}